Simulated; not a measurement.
{"formula": "Ba3MgNb2O9", "space_group": "P-3m1", "property": "the electronic and static permittivities, Born charges and optical vibrations at Γ", "method": {"name": "the dielectric response, starting from the crystal as relaxed in HSE06+D3", "program": "our DFT code", "run_in": "HSE06+D3", "by_quantity": ["birefringence: HSE06+D3, of the electrons alone, at long wavelengths; in size", "refractive index: HSE06+D3, of the electrons alone, at long wavelengths"], "in_general": "Perturbation theory gives the electronic permittivity and, except in most magnets, the Born charges. Where it can't take the ground state's functional, another stands in. Harmonic vibrations give the ions' part. Against measurements, r²SCAN's electronic permittivity was typically 5% off (HSE06's 2%), at worst 31% high or 66% low, and the top frequency 3%. Across 120 crystals, r²SCAN's static permittivity was typically 4% off below 20, and 21% above. Our DFT code gives the electrons' response and force constants. A repeat uses VASP. Our own scripts take slopes where runs give only forces or Berry phases, impose symmetry and sum rules, find the modes, and apply Gonze and Lee's formulas.", "caveats": ["Our DFT code calculated the response to a field and the vibrations at Γ by perturbation theory in HSE06+D3, for the relaxed crystal. The force constants come from a coarser k-mesh than usual, and are corrected by the change that r²SCAN shows between the two. The field's k-mesh was a little too coarse. So the response is corrected by two thirds of the change that r²SCAN shows from that mesh to a converged one, since HSE06's electronic permittivity changed by about that share in our tests.", "Those differ slightly, which adds to the error of any difference between the runs, and can by itself fail a check."]}, "structure": {"cell": {"a": 5.712, "c": 7.013}, "sites": [["Ba", "1a", 0, 0, 0], ["Ba", "2d", "1/3", "2/3", 0.3338], ["Mg", "1b", 0, 0, 0.5], ["Nb", "2d", "1/3", "2/3", 0.8211], ["O", "3e", 0.5, 0, 0], ["O", "6i", 0.1714, 0.8286, 0.6743]], "relaxed_in": "HSE06+D3", "starting_structure": "a measured one from the Crystallography Open Database"}, "values": {"electronic_permittivity": 4.28, "static_permittivity": 32.6, "refractive_index": 2.069, "birefringence": 0.027, "lowest_optical_vibration_at_Γ_in_cm⁻¹": 104, "highest_vibration_at_Γ_without_the_longitudinal_shift_in_cm⁻¹": 833, "highest_vibration_at_Γ_with_the_longitudinal_shift_in_cm⁻¹": 835}, "notes_on_the_results": {"notes": ["Our DFT code calculated the response to a field and the vibrations at Γ by perturbation theory in HSE06+D3, for the relaxed crystal. The force constants come from a coarser k-mesh than usual, and are corrected by the change that r²SCAN shows between the two. The field's k-mesh was a little too coarse. So the response is corrected by two thirds of the change that r²SCAN shows from that mesh to a converged one, since HSE06's electronic permittivity changed by about that share in our tests. Uncorrected, its mean is 4.26.", "Electronic permittivity ε∞, with the ions held: 4.32 in the plane of a and b and 4.21 along c, with a mean of 4.28. Well below the gap and above the vibrations, the mean gives a refractive index of 2.069, and the birefringence is 0.027, with the lower index for a field along c.", "Born charges in e, as means over directions: Ba1 +2.74 (principal values +2.11, +3.06 and +3.06), Ba2 +2.79, Mg +2.81, Nb +6.53, O1 −2.93 (principal values −5.08, −1.89 and −1.84), O2 −2.57 (principal values −3.67, −2.02 and −2.01).", "Static permittivity, with the ions free and the cell held: 36.7 in the plane of a and b and 24.5 along c, with a mean of 32.6. Of the 28.3 that the ions add to the mean, 10.6 comes from the vibration at 216 cm⁻¹ (kinetic energy 59% O and 37% Nb), 7.96 from that at 147 cm⁻¹ (45% Ba, 38% O and 16% Nb) and 3.26 from that at 290 cm⁻¹ (46% O, 30% Mg and 23% Nb). The lowest vibration that adds 0.1 or more is at 104 cm⁻¹ (95% Ba), and adds 0.59. The polar vibrations' mean frequency, weighted by what each adds and taken over inverse squares, is 182 cm⁻¹.", "Optical vibrations at Γ, without the longitudinal shift, run from 104 to 833 cm⁻¹, and number 42. The lowest one's kinetic energy is 95% Ba, and the highest one's 99% O. With the field that a long polar wave brings, the highest frequency in any direction is 835 cm⁻¹."]}, "run_times": {"this_calculation": ["Our DFT code, HSE06+D3 DFPT Γ-point phonons with their ground state (15 atoms, 18 k-points): 93 s on 16 vCPUs (AMD EPYC).", "Our DFT code, r²SCAN DFPT Γ-point phonons with their ground state (15 atoms, 18 k-points): 49 s on 4 vCPUs (Intel Xeon).", "Our DFT code, r²SCAN DFPT Γ-point phonons with their ground state (15 atoms, 4×4×4 k-mesh): 16 s on 16 vCPUs (AMD EPYC).", "Our DFT code, HSE06 single point (15 atoms, 18 k-points): 10 s on 16 vCPUs (Intel Xeon).", "Our DFT code, HSE06 DFPT permittivity and Born charges with their ground state (15 atoms, 18 k-points): 1.7 min on 16 vCPUs (AMD EPYC).", "Our DFT code, r²SCAN DFPT permittivity and Born charges with their ground state (15 atoms, 18 k-points): 33 s on 4 vCPUs (Intel Xeon).", "Our DFT code, r²SCAN DFPT permittivity and Born charges with their ground state (15 atoms, 4×4×4 k-mesh, 4×4×4 k-mesh for the density and further k-points of its own for the field's response): 14 s on 16 vCPUs (Intel Xeon).", "Together these used 68 vCPU-minutes."]}}